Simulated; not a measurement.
{"property": "capture of carriers at a defect's level", "host": "Hf₀.₅Zr₀.₅O₂ in hafnia's polar orthorhombic form, with Hf and Zr in alternate (001) planes", "formula": "HfZrO4", "space_group": "Pc", "defect": "Y on a site of Zr next to an interstitial H", "symbol": "Y_Zr–H_i", "level": "(+1/0)", "series": ["Capture at the levels of Y_Zr–H_i in Hf₀.₅Zr₀.₅O₂ in hafnia's polar orthorhombic form, with Hf and Zr in alternate (001) planes", "Capture at the (+1/0) level of Y_Zr in Hf₀.₅Zr₀.₅O₂ in hafnia's polar orthorhombic form, with Hf and Zr in alternate (001) planes, alone and with a neighbouring defect", "Capture at the (+1/0) level of H_i in Hf₀.₅Zr₀.₅O₂ in hafnia's polar orthorhombic form, with Hf and Zr in alternate (001) planes, alone and with a neighbouring defect"], "method": "Every value is calculated by DFT, and not measured, in our plane-wave PAW DFT code. Each is under its method's name: the screened hybrid HSE06; DD-r²SCAN, which is r²SCAN with a share of 1/ε∞ = 0.205 of unscreened exact exchange; the middle-range hybrid HISS; or plain r²SCAN, whose gap is too narrow. The cell has 144 sites, on r²SCAN's lattice, with one mean-value k-point and smooth cutoffs centred on 510 eV (HSE06 and HISS) and 540 eV (DD-r²SCAN and r²SCAN). Each charge's start came from a search of many sites, shapes and spins in r²SCAN and HSE06, on an earlier build. HSE06 relaxed those starts. To find two states that a downhill path joins, one charge's structure is then given the other charge and relaxed. Each method relaxed both states at those spins, and followed each along the line through the minima, with closed shells kept unpolarised. Lower electronic states were searched for at both minima's structures, and not at the other points. The points take a looser SCF tolerance than the default, which moved a test's energy by under 0.2 meV. Where the carrier leaves its orbital on the defect, the difference of the two curves is extended as a straight line. Levels have Kumagai and Oba's correction (Phys. Rev. B 89, 195205), and count from that method's own band edges. The ions beyond the cell are added, as a second vibration that a point charge displaces, to the relaxation energies, Huang–Rhys factors, light, barriers and cross-sections. Cross-sections follow Alkauskas, Yan and Van de Walle (Phys. Rev. B 90, 075202), on each method's anharmonic curves. All take HSE06's electron–phonon coupling with the bands within 26 meV of the edge, uncorrected for the cell's charge, and a point charge's Sommerfeld factor at HSE06's harmonic mean mass. That analysis is by our own code. There is no spin–orbit coupling, dispersion term, vibrational entropy or narrowing of the gap by vibrations.", "lab_check": {"result": "This kind missed most of the marks that were set before it was compared with measurements. Only its levels passed. The figures are HSE06's, mostly for Si, Ge and GaN, and no gate oxide or silicon nitride was checked.", "levels": "Passed in HSE06 and DD-r²SCAN, and missed in the other two. 55 of 57 were found, and missed by 0.13 eV on average (10% of the gap), and by up to 0.67. DD-r²SCAN's missed by 0.13, HISS's by 0.18 and r²SCAN's by 0.28. Differences within a host missed by 0.14 eV, which is 90% of their mean size, though those over 0.2 eV had the right sign in 93% of pairs. The only three in oxides (Ga₂O₃ and ZnO) were all about 0.4 eV too shallow (34 to 71% of their depth). HSE06's gaps of GaN and AlN are 8% too narrow, and the other hybrids' 5 to 16% too wide. Oxides' gaps may be further off.", "relaxation_energies": "Missed. 20 were too large by 0.17 eV on average (53% of the measured mean), as an offset and not a factor, and the other hybrids' were larger still. In GaN about 0.07 eV of that comes from how the measured ones are defined. Changes within a host were good to 28%, and those over 0.1 eV had the right sign in 96% of pairs. Ten phonon energies were 37% too low, largely as they leave out the ions beyond the cell.", "light": "Missed. All 16 energies were too low, by 0.45 eV on average (17%; DD-r²SCAN's missed by 12% and HISS's by 11%) and by up to 1.3 in ZnO, though changes over 0.2 eV within a host all had the right sign. Ten widths in GaN were within 11% on average, but their order was unreliable.", "cross_sections": "Missed badly. 30 of 44 got a value. The 16 that release under three times their relaxation energy were off by a median factor of 10, and by up to 10⁵. The other 14 were off by a median factor of about 6,000, and by up to 10¹⁰ or more, nearly all too low, as were all 7 at attractive centres.", "barriers": "Missed. The cross-sections' own had a value for only 11, which missed by 0.02 eV on average, or as much as their size. Of the 16 classical barriers on the curves, 8 were under 0.1 eV, and the rest were 0.12 to 2.3 eV. So a high barrier or a small cross-section here doesn't show that the real capture is slow."}, "known_error": "A random sample, of 69 levels of 25 defects, was repeated in HSE06 in a cell about twice as large, at one k-point. In gaps over 2 eV the levels moved by 0.3% of the gap on average, the relaxation energies by 1.5% of their mean and the barriers by 5% of theirs. In narrower gaps those were 1.3%, 7% and 27%, the last mostly in a few cases. Cross-sections typically moved under twofold, but at worst by over 10⁵ (in Ge). By the later, fuller set of those repeats, about one in nine distances between the minima, and one in seven Huang–Rhys factors, moved by 10% or more. Searching 26 crossings in all coordinates changed their barriers by about 20% of their mean, and lowered 5 by over 0.1 eV. In a small cell, VASP's HSE06 repeated 172 sums of the two relaxation energies to 0.3% of their mean in the wider gaps, and to 0.5% in the narrower. In one more it ended in another electronic state, and was 55% higher. A barrier that rests on an extended curve is rough. Searching 61 defects again, with three times the random moves, found a lower state at 7 of their 183 stable charges (4%).", "definitions": "Q is the mass-weighted distance along the straight line from the higher charge's minimum (x = 0) to the lower's (x = 1). A charge's relaxation energy is its energy at the other's structure above its own minimum. Its phonon energy is from the cell's curvature along Q about that minimum, and its Huang–Rhys factor counts the phonons in its relaxation. A barrier on the curves is the least classical energy at which the two states meet, with the carrier at its band's edge. Tunnelling or a crossing off the line can make a real activation energy far lower, and a repulsive centre's field adds to it. Marcus's is (released − λ)²/4λ, for the mean relaxation energy λ, where the two are within twofold. A capture is inverted if it releases more than the final charge's relaxation energy. Light's energies are vertical ones, between the level and that band's edge. They're given where they lie in the gap and both charges keep the carrier on the defect, and don't show that it glows. A width is at half height, for a Gaussian. It takes one vibration along the line for all those in the cell, and so is narrower than they would give wherever soft and stiff ones both take part. A cross-section is for direct capture by many phonons alone, into one final structure, and is the coefficient over √(3kT/m), with the density-of-states mass. It leaves out capture through excited or hydrogen-like states, other vibrations, Auger capture and light, so a real one can be far larger. The carrier is taken to be in its band, though many oxides trap holes by themselves. A host's atom between the sites, with an empty site beside it, has sometimes just swung aside by about 1 Å, with its bonds whole. A small v is a vacancy.", "notes_with_values_in_HSE06_unless_they_name_another_method": ["In this host HSE06 traps a hole with no defect, about 0.35 eV from its band's edge. So a defect binds one only by as much as its level is deeper than that.", "Some of these results are doubtful; see the notes after them."], "band_gap_eV": {"HSE06": 5.62, "DD-r²SCAN": 6.33, "HISS": 6.49, "r²SCAN": 4.47}, "level_above_valence_band_eV": {"HSE06": 0.51, "DD-r²SCAN": 0.89, "HISS": 0.98, "r²SCAN": -0.07}, "distance_between_the_minima_u½Å": {"HSE06": 3.05, "DD-r²SCAN": 3.22, "HISS": 3.39, "r²SCAN": 2.47}, "longest_move_of_an_atom_Å": {"HSE06": 0.18, "DD-r²SCAN": 0.15, "HISS": 0.17, "r²SCAN": 0.15}, "part_of_each_relaxation_energy_from_ions_beyond_the_cell_eV": 0.29, "states": [{"charge": 1, "net_spin_μB": 1, "structure_in_HSE06": "One Y lies on a 7-fold site of Zr, with 8 O at 2.14 to 3.03 Å and 1 H at 2.74 Å. One H lies between the sites, with 1 O at 0.97 Å. Those two atoms are 2.74 Å apart.", "relaxation_is_a_rough_one_from_an_extended_curve_in": "HSE06, DD-r²SCAN and r²SCAN", "relaxation_energy_eV": {"HSE06": 1.0, "DD-r²SCAN": 1.13, "HISS": 1.29, "r²SCAN": 0.79}, "phonon_energy_meV": {"HSE06": 28, "DD-r²SCAN": 28, "HISS": 28, "r²SCAN": 22}, "Huang_Rhys_factor": {"HSE06": 29.0, "DD-r²SCAN": 34.0, "HISS": 39.0, "r²SCAN": 26.0}}, {"charge": 0, "net_spin_μB": 0, "structure_in_HSE06": "One Y lies on a 7-fold site of Zr, with 7 O at 2.14 to 2.36 Å and 1 H at 2.77 Å. One H lies between the sites, with 1 O at 0.97 Å. Those two atoms are 2.77 Å apart.", "relaxation_energy_eV": {"HSE06": 1.38, "DD-r²SCAN": 1.38, "HISS": 1.46, "r²SCAN": 0.96}, "phonon_energy_meV": {"HSE06": 32, "DD-r²SCAN": 30, "HISS": 30, "r²SCAN": 31}, "Huang_Rhys_factor": {"HSE06": 38.0, "DD-r²SCAN": 39.0, "HISS": 42.0, "r²SCAN": 26.0}}], "electron_capture": {"reaction": "Y_Zr–H_i(+1) + e⁻ → Y_Zr–H_i(0)", "centre": "attractive", "energy_released_eV": {"HSE06": 5.11, "DD-r²SCAN": 5.44, "HISS": 5.51, "r²SCAN": 4.53}, "barrier_rests_on_an_extended_curve_in": "r²SCAN", "barrier_on_the_curves_eV": {"DD-r²SCAN": "over 2.5", "HISS": "over 2.5"}, "Marcus's_barrier_eV": {"HSE06": "over 2.5", "DD-r²SCAN": "over 2.5", "HISS": "over 2.5", "r²SCAN": "over 2.5"}, "emitted_light_eV": {"HSE06": 3.73, "DD-r²SCAN": 4.07, "HISS": 4.05, "r²SCAN": 3.57}, "its_width_at_0_K_eV": {"HSE06": 0.59, "DD-r²SCAN": 0.56, "HISS": 0.56, "r²SCAN": 0.54}, "doubts_on_the_cross_section": "In HSE06 the capture releases over three times its relaxation energy, where one vibration gives far too little, and other routes usually take over. The coupling along the line is very weak, as it is where symmetry forbids it, so other vibrations, or a band just past the edge, may carry the capture. An attractive centre often captures much faster through its hydrogen-like states.", "direct_multiphonon_cross_section_at_300_K_cm²": {"HSE06": "under 1e-24", "DD-r²SCAN": "under 1e-24", "HISS": "under 1e-24", "r²SCAN": "under 1e-24"}, "in_HSE06": {"coupling_eV_per_u½Å": 0.0034, "coupling_taken_at": "Y_Zr–H_i(+1)", "Sommerfeld_factor_at_300_K": 9.2}}, "hole_capture": {"reaction": "Y_Zr–H_i(0) + h⁺ → Y_Zr–H_i(+1)", "centre": "neutral", "energy_released_eV": {"HSE06": 0.51, "DD-r²SCAN": 0.89, "HISS": 0.98, "r²SCAN": -0.07}, "barrier_rests_on_an_extended_curve_in": "HSE06, DD-r²SCAN, HISS and r²SCAN", "barrier_on_the_curves_eV": {"HSE06": 0.08, "DD-r²SCAN": 0.02, "HISS": 0.03}, "Marcus's_barrier_eV": {"HSE06": 0.1, "DD-r²SCAN": 0.03, "HISS": 0.03, "r²SCAN": 0.25}, "absorbed_light_that_frees_the_carrier_eV": {"HSE06": 1.89, "DD-r²SCAN": 2.26, "HISS": 2.44, "r²SCAN": 0.9}, "doubts_on_the_cross_section": "A value over 1.7e-14 cm² passes what s-wave scattering allows at 300 K, so it only shows that the capture is very fast.", "direct_multiphonon_cross_section_at_300_K_cm²": {"HSE06": 3.5e-15, "DD-r²SCAN": 3.1e-14, "HISS": 2e-14, "r²SCAN": 2.4e-18}, "its_range_among_the_hybrids_in_decades": 0.9, "in_HSE06": {"coupling_eV_per_u½Å": 0.04, "coupling_taken_at": "Y_Zr–H_i(+1)", "Sommerfeld_factor_at_300_K": 1.0, "coefficient_at_300_K_cm³_per_s": 2.6e-08, "cross_section_cm²": {"150 K": 2.3e-15, "450 K": 4.5e-15}, "its_activation_energy_near_300_K_eV": 0.02}}, "agreement_between_methods": {"the_level_lies": {"in the gap's lower half": "HSE06, DD-r²SCAN and HISS", "outside the gap": "r²SCAN"}, "the_lower_barrier_on_the_curves_is": {"the hole's": "HSE06, DD-r²SCAN, HISS and r²SCAN"}, "the_electron's_capture_is": {"inverted": "HSE06, DD-r²SCAN, HISS and r²SCAN"}, "the_hole's_capture_is": {"not inverted": "HSE06, DD-r²SCAN, HISS and r²SCAN"}, "range_of_λ_among_the_hybrids_as_percent_of_its_mean": 15}, "atoms_in_HSE06": {"orbital_that_takes_the_carrier": "By Löwdin's projections at x = 0.5 and one k-point, which can make like atoms differ, it has 48% on O9 (mostly p), 25% on O10 (mostly p) and 7% on O11 (mostly p), and 4% on the half of the atoms that is furthest from the defect.", "bonds_and_near_distances_that_change_most_Å_from_+1_to_0": ["O9–O10 2.36 → 2.69", "O10–Hf4 2.316 → 2.130", "O9–Y1 2.398 → 2.285", "O9–Hf3 2.106 → 1.996", "O13–Hf3 2.141 → 2.231", "O9–Hf2 2.158 → 2.073", "Hf2–O12 2.050 → 2.122"], "columns": "atom | place at x = 0, in Å from the defect's middle | move to x = 1, in Å | moments at x = 0 and 1, in μB | Bader charges likewise", "nearest_atoms": ["Y1 | 1.34 -0.24 0.15 | -0.01 0.02 0.06 | 0.01 0.00 | 2.28 2.27", "H1 | -1.34 0.24 -0.15 | -0.04 -0.02 -0.02 | 0.00 0.00 | 0.58 0.58", "O1 | -0.65 0.78 -0.56 | -0.02 0.00 0.03 | 0.00 0.00 | -1.32 -1.33", "O2 | -2.43 -1.16 -1.09 | 0.00 0.00 -0.01 | 0.00 0.00 | -1.39 -1.40", "O3 | 2.11 1.60 -0.64 | 0.00 0.00 0.01 | 0.00 0.00 | -1.38 -1.38", "O4 | 2.68 -1.28 1.50 | 0.02 -0.01 0.01 | 0.00 0.00 | -1.40 -1.40", "O5 | -3.15 1.52 -0.51 | -0.03 0.00 -0.02 | 0.01 0.00 | -1.37 -1.37", "O6 | 0.12 -1.63 -1.18 | 0.00 0.01 0.01 | 0.00 0.00 | -1.41 -1.41", "O7 | 2.90 -1.29 -1.15 | 0.00 0.00 0.01 | 0.00 0.00 | -1.39 -1.39", "O8 | -0.03 -1.58 1.48 | -0.01 -0.03 0.00 | 0.00 0.00 | -1.39 -1.39", "O9 | 0.51 0.93 2.07 | 0.13 -0.11 0.05 | 0.60 0.00 | -0.99 -1.38", "Hf1 | -1.06 -0.30 -2.49 | 0.01 0.00 0.00 | 0.00 0.00 | 2.77 2.77", "Zr1 | -1.42 2.65 0.16 | -0.03 -0.01 0.04 | 0.00 0.00 | 2.74 2.73", "O10 | -1.80 1.43 1.94 | -0.16 0.05 0.02 | 0.28 0.00 | -1.22 -1.39", "Hf2 | -1.10 -0.32 2.78 | 0.05 0.11 -0.04 | -0.01 0.00 | 2.77 2.77", "O11 | 3.17 1.40 1.92 | 0.11 0.03 0.01 | 0.05 0.00 | -1.37 -1.39", "Hf3 | 1.61 2.59 2.74 | -0.04 -0.12 -0.01 | 0.00 0.00 | 2.78 2.77", "Hf4 | -3.70 2.50 2.73 | 0.01 -0.03 -0.02 | 0.01 0.00 | 2.78 2.78", "O12 | -2.46 -1.25 4.00 | 0.01 0.03 -0.03 | 0.00 0.00 | -1.38 -1.39", "O13 | 2.84 3.85 3.96 | 0.00 -0.01 0.00 | 0.00 0.00 | -1.38 -1.39"]}, "curves_in_HSE06": {"columns": "x | Q in u½Å | the cell's energy in eV above its own minimum, of Y_Zr–H_i(+1) | of Y_Zr–H_i(0). Brackets mark a point that the curve leaves out, as one charge's electrons are changing their state there or before it, and a dash one that wasn't obtained.", "points": ["-1.64 | -4.99 | 2.622 | 7.688", "-1.22 | -3.74 | 1.415 | 5.472", "-0.82 | -2.50 | 0.612 | 3.640", "-0.42 | -1.27 | 0.153 | 2.199", "0.00 | 0.00 | 0.000 | 1.095", "0.25 | 0.76 | 0.051 | 0.617", "0.50 | 1.53 | 0.196 | 0.275", "0.75 | 2.29 | 0.410 | 0.069", "1.00 | 3.05 | (0.609) | 0.000", "1.36 | 4.14 | (0.737) | 0.142", "1.73 | 5.28 | – | 0.605", "2.11 | 6.43 | – | 1.408", "2.49 | 7.61 | – | 2.613"]}, "host_crystal": {"primitive_cell_Å": ["0.0000 5.0511 0.0000", "-0.0077 0.0000 5.0781", "5.2654 0.0000 -0.0080"], "supercell_matrix": [[-2, 1, -1], [1, -2, -1], [-1, -2, 1]], "nearest_image_Å": 12.5, "means_over_directions_in_r²SCAN": {"optical_permittivity": 4.88, "static_permittivity": 23.6, "mean_longitudinal_optical_phonon_meV": 83}, "masses_of_one_band_and_valley_in_HSE06": {"electron": {"density_of_states": 1.8, "harmonic_mean": 1.8}, "hole": {"density_of_states": 2.5, "harmonic_mean": 1.7}}}, "notes_on_the_results": {"notes_with_values_in_HSE06_unless_they_name_another_method": ["The search for starts, in HSE06 or r²SCAN, met a state well under its own lowest Y_Zr–H_i(+1), at this charge or another, in which the host had rearranged further or another defect had formed. That state wasn't taken as a start.", "This Y_Zr–H_i(0) lies 0.02 eV above the lowest that was found at that charge. The level between the two charges' lowest states is at 0.49 eV from the valence band's edge.", "In HISS the carrier changes its orbital on the defect between the minima. The curves keep to one orbital, so barriers beyond that change are less sure.", "In r²SCAN the level lies outside the gap, so one of the two charges would give up its carrier to a band.", "With no defect, this host traps two holes in HSE06 as an O–O bond, and this level is little deeper than that, if at all. "]}, "run_times": ["HSE06 relaxation and search for lower electronic states in our DFT code, 3 runs (145 atoms): 28 to 41 s each on one H100.", "HSE06 in our DFT code: both charges' relaxations, the points of both curves, and the searches for lower electronic states (145 atoms): 228 s on one H100.", "HSE06 relaxation of the perfect supercell, and band edges in the primitive cell, in our DFT code (144 atoms): 24 s on one H200.", "HSE06 electron–phonon couplings with the band edges in our DFT code (145 atoms): 155 s on one H100.", "DD-r²SCAN in our DFT code: both charges' relaxations, the points of both curves, and the searches for lower electronic states (145 atoms): 276 s on one H100.", "DD-r²SCAN relaxation of the perfect supercell, and band edges in the primitive cell, in our DFT code (144 atoms): 24 s on one H200.", "HISS in our DFT code: both charges' relaxations, the points of both curves, and the searches for lower electronic states (145 atoms): 308 s on one H100.", "HISS relaxation of the perfect supercell, and band edges in the primitive cell, in our DFT code (144 atoms): 34 s on one H200.", "r²SCAN in our DFT code: both charges' relaxations, the points of both curves, and the searches for lower electronic states (145 atoms): 998 s on 32 vCPUs (AMD EPYC 9755).", "r²SCAN relaxation of the perfect supercell, and band edges in the primitive cell, in our DFT code (144 atoms): 17 s on 32 vCPUs (AMD EPYC)."]}